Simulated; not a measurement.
{"formula": "Cr5Si3", "space_group": "I4/mcm", "property": "relaxed structure and ground state", "method": {"name": "PBE0", "program": "dft", "in_general": "The crystal is relaxed with density functional theory in a plane-wave PAW code, using PBE0, a hybrid functional with a quarter of exact exchange, with spin. DFT starts from a learned potential's guess (PET-MAD or PET-OMat) where that lies near the starting structure, and from the starting structure too where the guess goes far. A few collinear magnetic orders are tried wherever a moment survives, and the relaxation keeps the starting symmetry unless such an order lowers it. All this is at 0 K, for perfectly ordered crystals, without zero-point energy, spin–orbit coupling, a Hubbard U or long-range dispersion forces. Here r²SCAN relaxes each crystal first and searches its magnetic orders. PBE0 then relaxes it again on a coarser k-mesh, and its energy is corrected to the usual mesh by the change that r²SCAN shows between the two. In HSE06, where we tested it, that leaves an error of about 2 meV per atom in an insulator, and up to 20 in a metal. Where both functionals give a crystal no moments and a gap of over 0.15 eV, and r²SCAN shows that the coarser mesh displaces its structure, that is corrected in the same way.", "caveats": ["In a magnetic alloy or element, PBE0 has several states of the d orbitals, and one of lower symmetry may lie below this one. In our tests in HSE06 one did in four of eight such metals, by 0.04 to 0.21 eV per atom."]}, "notes": ["In a magnetic alloy or element, PBE0 has several states of the d orbitals, and one of lower symmetry may lie below this one. In our tests in HSE06 one did in four of eight such metals, by 0.04 to 0.21 eV per atom.", "PBE0 began from r²SCAN's result, and ran on a coarser k-mesh. Its energy is corrected to the usual mesh by the change that r²SCAN shows between the two, which in a metal leaves it uncertain by 5 to 20 meV per atom."], "values": {"volume_Å3_per_atom": 13.52, "density_g_per_cm3": 5.29, "formation_energy_eV_per_atom": -0.019, "band_gap_eV": 0.0, "magnetic_order": "antiferromagnetic", "net_spin_moment_μB_per_formula_unit": 0.0, "largest_atomic_spin_moment_μB": 3.2}, "structure": {"cell": {"a": 9.608, "c": 4.686}, "sites": [["Cr", "4b", 0, 0.5, 0.25], ["Cr", "16k", 0.0803, 0.228, 0], ["Si", "4a", 0, 0, 0.25], ["Si", "8h", 0.1593, 0.6593, 0]], "relaxed_in": "PBE0", "starting_structure": "a measured one from the Crystallography Open Database", "before_relaxation": {"space_group": "I4/mcm", "cell": {"a": 9.17, "c": 4.636}, "sites": [["Cr", "4b", 0, 0.5, 0.25], ["Cr", "16k", 0.075, 0.224, 0], ["Si", "4a", 0, 0, 0.25], ["Si", "8h", 0.165, 0.665, 0]]}}, "measured": ["Measured at an unlisted temperature: a = 9.170 Å and c = 4.636 Å (Dauben et al., Journal of Physical Chemistry 60, 443, 1956; COD 1527284). The relaxed volume is 11.0% larger. In the measured cell, the relaxed fractional coordinates put every atom within 0.08 Å of its measured place."], "notes_on_the_results": {"notes": ["Relaxed Cr₅Si₃: space group I4/mcm, 16 atoms in the primitive cell, 13.52 Å³ per atom, 5.29 g/cm³", "Neighbours: Cr1 has 10 Cr (2 at 2.34 and 8 at 2.97 Å) and 4 Si at 2.46 Å. Cr2 has 6 Si at 2.54 to 2.69 Å and 7 Cr at 2.61 to 3.08 Å. Si1 has 2 Si at 2.34 Å (180° apart) and 8 Cr at 2.60 Å. Si2 has 10 Cr at 2.46 to 2.69 Å.", "Formation energy: −0.019 eV per atom, from antiferromagnetic bcc Cr (space group Im-3m) and Si (space group Fd-3m).", "Magnetism: antiferromagnetic, with no net moment. Spins are opposed in all of the Cr2–Cr2 pairs at 2.61 Å and in all at 2.81 Å. The moments within atomic spheres, whose radii are about 0.4 of each atom's shortest bond and so grow with it, are Cr2 3.18, −3.14 and −3.20 μB. This order is the lowest that a search in r²SCAN found from 91 collinear starts. In r²SCAN itself, the best order with opposed spins lies 91 meV per magnetic atom below parallel spins.", "This order strains the crystal by up to 0.7% and shifts atoms by up to 0.02 Å, which is averaged out in the structure above.", "r²SCAN had relaxed the crystal to 12.19 Å³ per atom.", "Band gap (PBE0): none, so it is a metal."]}, "run_times": {"this_calculation": ["r²SCAN single point, 31 runs: from 9 s (16 atoms, 160 k-points, light settings) to 78 s (16 atoms, 160 k-points, spin-polarised, light settings) on 4 vCPUs, summing to 19 min.", "r²SCAN single point, 13 runs (spin-polarised): from 6 s (16 atoms, 160 k-points, light settings) to 62 s (16 atoms, 432 k-points) on 16 vCPUs, summing to 6.0 min.", "r²SCAN relaxation, 2 runs (16 atoms, 192 k-points, spin-polarised): 1.9 min (9 steps) and 2.6 min (8 steps) on 4 vCPUs (Intel Xeon).", "r²SCAN relaxation, 7 runs (16 atoms, spin-polarised): from 14 s (180 k-points, 7 steps) to 60 s (192 k-points, 7 steps) on 16 vCPUs, summing to 4.3 min.", "r²SCAN relaxation, 2 runs (16 atoms, spin-polarised): 4 s (540 k-points, 2 steps) and 4 s (192 k-points, 6 steps) on one H100 GPU.", "r²SCAN single point, 5 runs (16 atoms, 160 k-points, spin-polarised, light settings): 46 s to 5.7 min each on 4 vCPUs (Intel Xeon), summing to 13 min.", "r²SCAN single point, 39 runs (16 atoms, 160 k-points, spin-polarised, light settings): 81 s to 8.5 min each on 16 vCPUs, summing to 2.4 h.", "r²SCAN single point, 11 runs (16 atoms, 160 k-points, spin-polarised, light settings): 43 s to 2.0 min each on one H100 GPU, summing to 15 min.", "r²SCAN single point, with its SCF unconverged, 26 runs (16 atoms, 160 k-points, spin-polarised, light settings): 4.8 to 27 min each on 4 vCPUs, summing to 6.2 h.", "PBE0 single point (16 atoms, 81 k-points, spin-polarised): 78 s on 16 vCPUs (AMD EPYC).", "PBE0 single point, 3 runs (16 atoms, 81 k-points, spin-polarised): 7.0 to 17 min each on 16 vCPUs (AMD EPYC), summing to 41 min.", "PBE0 relaxation (16 atoms, 81 k-points, spin-polarised, 10 steps): 67 min on 16 vCPUs (AMD EPYC).", "PBE0 relaxation, with its SCF unconverged, 2 runs (16 atoms, 81 k-points, spin-polarised): 67 s to 1.7 min each on 16 vCPUs (AMD EPYC).", "Together these used 99 vCPU-hours and 15 min of an H100."]}}